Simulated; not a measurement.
{"formula": "BiMnO2Cl", "space_group": "P2_1/m", "property": "magnetic ground state among collinear orders", "method": {"name": "r²SCAN+U+rVV10 (U = 1.7 eV on Mn)", "program": "dft", "known_error": "On oxides and halides with a U in our tests, it told rightly whether a magnet has a net moment or is an antiferromagnet in 158 of 184, missed measured ordered moments by 0.3 μB on average, and gave an order to 10 of 11 that really have none. Its competing phases and elements may have used any of our builds. Put on one zero, their energies agreed within 0.13 meV per atom in nine of ten, but about one magnetic run in fifty ended in another state."}, "notes": ["The moments are spins alone, and a site's is that within a sphere whose radius is about 0.4 of its atom's shortest bond.", "The values with spin–orbit coupling rest on a further run, with no atom moved and the spins started along c. All the others leave it out.", "In our tests on oxides, the gap in r²SCAN with a U missed measured ones by 0.5 eV on average, and was about as often too wide as too narrow.", "With spin–orbit coupling a gap in r²SCAN+U+rVV10 is usually too narrow, so it needn't be nearer the real one than the gap without."], "caution": "Some of these results are doubtful; see the notes after them.", "structure": {"cell": {"a": 5.918, "b": 4.069, "c": 7.438, "beta": 81.51}, "sites": [["Bi", "2e", 0.2022, 0.25, 0.1025], ["Mn", "2e", 0.1301, 0.25, 0.6083], ["O", "2e", -0.0042, 0.25, 0.3607], ["O", "2e", 0.9623, 0.25, 0.8963], ["Cl", "2e", 0.5181, 0.25, 0.6895]], "relaxed_in": "r²SCAN+U+rVV10 (U = 1.7 eV on Mn)", "starting_structure": "a calculated one from the Alexandria database"}, "values": {"magnetic_order": "antiferromagnetic", "kind_of_order_is_decided_in_this_method": true, "net_moment_μB_per_formula_unit": 0.0, "site_moments_μB": {"Mn": [4.16, -4.16]}, "with_spin_orbit": {"sizes_of_spin_moments_μB": {"Mn": 4.16}}, "without_it_on_the_same_k_points": {"sizes_of_spin_moments_μB": {"Mn": 4.16}}, "list_of_orders": [{"order": "the ground state's order (spins opposed in half of the Mn–Mn pairs at 3.15 Å, all at 4.07 Å, half at 4.86 Å, none at 5.93 Å and all at 7.44 Å)", "energy_meV_per_magnetic_atom": -14.0}, {"order": "spins opposed in half of the Mn–Mn pairs at 3.15 Å, all at 4.07 Å, half at 4.86 Å, none at 5.93 Å and none at 7.44 Å", "energy_meV_per_magnetic_atom": -13.8}, {"order": "spins opposed in half of the Mn–Mn pairs at 3.15 Å, all at 4.07 Å, half at 4.86 Å, all at 5.93 Å and all at 7.44 Å", "energy_meV_per_magnetic_atom": -13.7}, {"order": "spins opposed in half of the Mn–Mn pairs at 3.15 Å, all at 4.07 Å, half at 4.86 Å, all at 5.93 Å and none at 7.44 Å", "energy_meV_per_magnetic_atom": -13.6}, {"order": "spins opposed in all of the Mn–Mn pairs at 3.15 Å, none at 4.07 Å, all at 4.86 Å, none at 5.93 Å and all at 7.44 Å", "energy_meV_per_magnetic_atom": -4.1}, {"order": "parallel spins", "energy_meV_per_magnetic_atom": 0}]}, "ground_state": {"method": "r²SCAN+U+rVV10", "program": "dft", "energy_above_hull_meV_per_atom": 29}, "notes_on_the_results": {"notes": ["By their coarse meshes of k-points, the list's energies can be several meV off.", "The crystal's relaxation moved far from the starting structure.", "Spins are opposed in half of the Mn–Mn pairs at 3.14 Å and in all at 4.07 Å. The spins form (011) layers 1.0 to 2.6 Å apart, two up and two down.", "This is the lowest state found from 17 collinear starts. The list's distances and energies, per Mn, are from rougher runs with fewer k-points, on the structure relaxed from parallel spins. With the two compared states relaxed and with the full k-points, this state lies 14.9 meV per Mn below parallel spins. The list leaves out further states, from −4.3 up.", "In its magnetic order, a distortion strains the crystal by up to 0.2% and shifts atoms by up to 0.01 Å, which is averaged out in the structure that is given."]}}